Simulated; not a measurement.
{"formula": "MnAu3In", "space_group": "P2_1/m", "property": "electric field gradients and quadrupole couplings", "method": {"name": "r²SCAN", "program": "dft", "known_error": "These runs use the DFT code's usual PAW data, as the ground state did."}, "notes": ["The gradients are for atoms at rest. Vzz is the tensor's principal value of largest size. A coupling is the size of eQVzz/h, for the isotope's tabulated quadrupole moment Q (Stone, IAEA, INDC(NDS)-0833, 2021). A site's number counts its element's sites in the structure's order.", "Spin–orbit coupling is left out, which can move the gradients at and beside Au and In. In our tests it moved some heavy elements' by next to nothing, and Bi's in Bi₂Se₃ by over half.", "The gradients are those of the magnetic state, whose order, uneven filling of the orbitals or slight distortion can give a site a gradient or an asymmetry that the structure's symmetry forbids. Where it makes a site's atoms differ, the largest is given. An NQR line leaves out the hyperfine field of that order, which would split it.", "The remaining notes are on the crystal's structure and ground state.", "r²SCAN can give a metal moments that are too large, or that the real one lacks, and can choose the wrong order."], "caution": "Some of these results are doubtful; see the notes after them.", "structure": {"cell": {"a": 4.973, "b": 4.922, "c": 7.726, "beta": 108.88}, "sites": [["Mn", "2e", 0.1223, 0.25, 0.2876], ["Au", "2e", 0.5273, 0.25, 0.109], ["Au", "2e", 0.7186, 0.25, 0.5026], ["Au", "2e", 0.9195, 0.25, 0.8994], ["In", "2e", 0.3158, 0.25, 0.7023]], "relaxed_in": "r²SCAN", "starting_structure": "a calculated one from the Alexandria database"}, "values": {"sites": {"Mn": {"Vzz_1e21_V_per_m2": -1.17, "asymmetry": 0.04, "isotope": "55Mn", "quadrupole_coupling_size_MHz": 9.36, "highest_NQR_line_MHz": 2.81}, "Au1": {"Vzz_1e21_V_per_m2": -8.91, "asymmetry": 0.31, "Vzz_axis": "along its bonds to Au and In", "isotope": "197Au", "quadrupole_coupling_size_MHz": 118, "highest_NQR_line_MHz": 59.9}, "Au2": {"Vzz_1e21_V_per_m2": -15.9, "asymmetry": 0.0, "Vzz_axis": "towards a neighbouring Au", "isotope": "197Au", "quadrupole_coupling_size_MHz": 210, "highest_NQR_line_MHz": 105}, "Au3": {"Vzz_1e21_V_per_m2": -10.6, "asymmetry": 0.44, "Vzz_axis": "along its bonds to Au and Mn", "isotope": "197Au", "quadrupole_coupling_size_MHz": 140, "highest_NQR_line_MHz": 72.0}, "In": {"Vzz_1e21_V_per_m2": -1.04, "asymmetry": 0.35, "isotope": "115In", "quadrupole_coupling_size_MHz": 19.5, "highest_NQR_line_MHz": 3.21}}}, "ground_state": {"method": "r²SCAN", "program": "dft", "energy_above_hull_meV_per_atom": 47, "magnetic_order": "antiferromagnetic"}, "notes_on_the_results": {"notes": ["By Löwdin's projections in the DFT code, Au1's d orbitals hold 9.71 electrons, and dxy + dx²−y² − (dxz + dyz)/2 − dz² is +0.02, with z along the axis of Vzz; Au2's d orbitals hold 9.69 electrons, and dxy + dx²−y² − (dxz + dyz)/2 − dz² is +0.01, with z along the axis of Vzz; Au3's d orbitals hold 9.72 electrons, and dxy + dx²−y² − (dxz + dyz)/2 − dz² is +0.01, with z along the axis of Vzz. These counts move charge from anions to cations, so they compare only between sites with like neighbours, and to about 0.03 electron. A positive imbalance makes Vzz more positive, but uneven p orbitals, which aren't counted, often outweigh it.", "The gradient at Au1, Au2 and Au3 is less sure than the known error says. Those of linear gold(I) were 11 to 38% too small, and those of square-planar gold(III) up to 1.9 mm/s off, most of all where the measured one is near zero.", "At Mn and In, a coarser mesh of k-points may change the gradient by up to a quarter, or by 0.04 × 10²¹ V/m² where it is small.", "The remaining notes are on the crystal's structure and ground state.", "Against the structure on which the magnetic orders were first compared, the lowest one's relaxation shifts atoms by up to 0.04 Å."]}, "run_times": {"this_property": ["r²SCAN single point with electric field gradients (20 atoms, 486 k-points, spin-polarised): 3.7 min on 16 vCPUs (Intel Xeon).", "r²SCAN single point with electric field gradients on a coarser k-mesh as a check (20 atoms, 240 k-points, spin-polarised): 1.8 min on 16 vCPUs (Intel Xeon).", "r²SCAN single point (20 atoms, 240 k-points, spin-polarised): 2.2 min on 16 vCPUs (Intel Xeon).", "Together these used 2.0 vCPU-hours."]}}